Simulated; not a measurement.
{"material": "Sb(0001) on C(0001) (graphite structure)", "family": "metal films on covalent crystals", "design": {"metal": "Sb(0001)", "substrate": "graphite(0001)"}, "interface": "Sb(0001) on C(0001) (graphite structure)", "metal_structure": "α-arsenic", "model": "A clean film on a clean face, at 0 K. It is strained to a common cell with at least six of its atoms to a layer, and never to a smaller one or a multiple of that, even where the two lattices match, so it usually meets the face at many different sites. The work of adhesion is the work to part them, or twice the metal's surface energy if that is less. The contact angle follows from it by the Young–Dupré equation.", "method": "r²SCAN+rVV10 with PAW at 450 eV, in the DFT code. The learned potential PET-MAD searched for the face's reconstruction and the film's placing, and DFT relaxed the lowest that it found, with the ceramic's lower half held and the film's outer layers rigid. There is no dipole correction. The ceramic's surface energy is for a slab 50 Å thick, with four times the layers of the one under the film and all its atoms free, by r²SCAN+rVV10, with its own PAW datasets and a smooth cutoff centred on 450 eV, with a dipole correction and 0.05 eV of smearing. A slab half as thick gives the same within 1%. Each material's crystal, the ceramic's surface energy, the metal's and an insulator's band edges were calculated once beforehand, and aren't among this design's timed runs. The crystals and edges are from the DFT code, and a surface energy whose method isn't given above is from the DFT code.", "check_against_measurements": {"summary": "This method failed its check. The work of adhesion was compared with published wetting, mostly read at second hand. Nearly all is of liquid drops, whose works were divided by 0.78, the median ratio of the liquids' measured tensions to the calculated surface energies. On 27 pairs, changes were 0.65 J/m² off, where 0.45 was allowed and predicting none gives 0.61, and the values were 0.7 J/m² too high on average, perhaps because the measured faces were oxidised. Changes of metal on one crystal were 0.44 off, against 0.70, and changes of crystal 0.92, against 0.36. The angle was not scored, and the height and the barrier are unchecked. Only six of the listed crystals were compared, and no film of Sb, Bi or a compound.", "properties": {}}, "caution": "Some of these results are doubtful; see the notes after them.", "work_of_adhesion_J_per_m2": 0.27, "work_to_part_J_per_m2": 0.27, "work_to_part_before_sides_relax_J_per_m2": 0.27, "work_to_part_by_PET_MAD_J_per_m2": 0.01, "given_back_as_sides_relax_J_per_m2": {"film": 0.0, "ceramic": 0.0}, "contact_angle_degrees": 95, "metal_surface_energy_J_per_m2": 0.3, "ceramic_surface_energy_mean_of_both_faces_J_per_m2": 0.22, "first_layer_above_highest_ceramic_atom_angstrom": 3.68, "first_layer_to_nearest_ceramic_atom": {"Sb–C": {"least_angstrom": 3.74, "mean_angstrom": 3.84, "film_atoms": 6, "film_atoms_near_the_least": 6, "near_means_within_angstrom": 0.35}}, "in_the_top_angstrom_of_a_cell_of_the_bare_face": "2 C", "area_angstrom2": 99.2, "film_principal_strains": [0.0656, -0.0436], "angle_as_laid_between_film_shortest_in_plane_bond_and_face_shortest_repeat_degrees": 24.5, "k_mesh": [6, 1, 1], "crystals": ["Sb is indexed in R-3m, with a = 4.328 Å, c = 11.344 Å, as DFT relaxed it. It started from the Crystallography Open Database's entry 9009655, which PET-MAD relaxed first."], "structure_relaxed_by_PET_MAD": {"cell_angstrom": [[0.0, 4.252, 0.0], [-23.323, -2.126, 0.0], [0.0, 0.0, 35.874]], "elements": ["C", "C", "C", "C", "C", "C", "C", "C", "C", "C", "C", "C", "C", "C", "C", "C", "C", "C", "C", "C", "C", "C", "C", "C", "C", "C", "C", "C", "C", "C", "C", "C", "C", "C", "C", "C", "C", "C", "C", "C", "C", "C", "C", "C", "C", "C", "C", "C", "C", "C", "C", "C", "C", "C", "C", "C", "C", "C", "C", "C", "C", "C", "C", "C", "C", "C", "C", "C", "C", "C", "C", "C", "C", "C", "C", "C", "C", "C", "C", "C", "C", "C", "C", "C", "C", "C", "C", "C", "C", "C", "C", "C", "C", "C", "C", "C", "C", "C", "C", "C", "C", "C", "C", "C", "C", "C", "C", "C", "C", "C", "C", "C", "C", "C", "C", "C", "C", "C", "C", "C", "C", "C", "C", "C", "C", "C", "C", "C", "C", "C", "C", "C", "C", "C", "C", "C", "C", "C", "C", "C", "C", "C", "C", "C", "C", "C", "C", "C", "C", "C", "C", "C", "Sb", "Sb", "Sb", "Sb", "Sb", "Sb", "Sb", "Sb", "Sb", "Sb", "Sb", "Sb", "Sb", "Sb", "Sb", "Sb", "Sb", "Sb", "Sb", "Sb", "Sb", "Sb", "Sb", "Sb", "Sb", "Sb", "Sb", "Sb", "Sb", "Sb", "Sb", "Sb", "Sb", "Sb", "Sb", "Sb"], "positions_angstrom": [[-22.133, -0.017, 5.5], [-19.678, -0.017, 5.5], [-20.905, 2.109, 5.5], [-17.222, -0.017, 5.5], [-18.45, 2.109, 5.5], [-14.767, -0.017, 5.5], [-15.995, 2.109, 5.5], [-12.312, -0.017, 5.5], [-13.54, 2.109, 5.5], [-9.857, -0.017, 5.5], [-11.085, 2.109, 5.5], [-7.402, -0.017, 5.5], [-8.63, 2.109, 5.5], [-4.947, -0.017, 5.5], [-6.174, 2.109, 5.5], [-2.492, -0.017, 5.5], [-3.719, 2.109, 5.5], [-0.037, 4.235, 5.5], [-1.264, 2.109, 5.5], [-20.905, 0.692, 5.5], [-18.45, 0.692, 5.5], [-19.678, -1.434, 5.5], [-15.995, 0.692, 5.5], [-17.222, -1.434, 5.5], [-13.54, 0.692, 5.5], [-14.767, 2.818, 5.5], [-11.085, 0.692, 5.5], [-12.312, 2.818, 5.5], [-8.63, 0.692, 5.5], [-9.857, 2.818, 5.5], [-6.174, 0.692, 5.5], [-7.402, 2.818, 5.5], [-3.719, 0.692, 5.5], [-4.947, 2.818, 5.5], [-1.264, 0.692, 5.5], [-2.492, 2.818, 5.5], [-22.133, -1.434, 5.5], [-0.037, 2.818, 5.5], [-22.096, -0.0, 9.065], [-19.641, -0.0, 9.065], [-20.868, 2.126, 9.065], [-17.186, 0.0, 9.065], [-18.413, 2.126, 9.065], [-14.731, -0.0, 9.065], [-15.958, 2.126, 9.065], [-12.276, -0.0, 9.065], [-13.503, 2.126, 9.065], [-9.82, -0.0, 9.065], [-11.048, 2.126, 9.065], [-7.365, -0.0, 9.065], [-8.593, 2.126, 9.065], [-4.91, -0.0, 9.065], [-6.138, 2.126, 9.065], [-2.455, -0.0, 9.065], [-3.683, 2.126, 9.065], [0.0, 0.0, 9.065], [-1.228, 2.126, 9.065], [-22.096, 1.418, 9.065], [-19.641, 1.418, 9.065], [-20.868, -0.709, 9.065], [-17.186, 1.418, 9.065], [-18.413, -0.709, 9.065], [-14.731, 1.418, 9.065], [-15.958, -0.709, 9.065], [-12.276, 1.418, 9.065], [-13.503, -0.709, 9.065], [-9.82, 1.418, 9.065], [-11.048, -0.709, 9.065], [-7.365, 1.418, 9.065], [-8.593, -0.709, 9.065], [-4.91, 1.418, 9.065], [-6.138, 3.544, 9.065], [-2.455, 1.418, 9.065], [-3.683, 3.544, 9.065], [0.0, 1.418, 9.065], [-1.228, 3.544, 9.065], [-22.071, -0.015, 12.823], [-19.616, -0.015, 12.821], [-20.843, 2.111, 12.822], [-17.161, -0.015, 12.816], [-18.388, 2.111, 12.818], [-14.706, -0.015, 12.812], [-15.933, 2.111, 12.813], [-12.25, -0.015, 12.812], [-13.478, 2.111, 12.811], [-9.795, -0.015, 12.816], [-11.023, 2.111, 12.813], [-7.34, -0.015, 12.82], [-8.568, 2.111, 12.818], [-4.885, -0.015, 12.824], [-6.113, 2.111, 12.822], [-2.43, -0.015, 12.825], [-3.658, 2.111, 12.825], [0.025, -0.015, 12.824], [-1.202, 2.111, 12.825], [-20.843, 0.694, 12.822], [-18.388, 0.694, 12.818], [-19.616, -1.433, 12.82], [-15.933, 0.694, 12.813], [-17.161, -1.433, 12.816], [-13.478, 0.694, 12.812], [-14.706, 2.82, 12.812], [-11.023, 0.694, 12.814], [-12.25, 2.82, 12.812], [-8.568, 0.694, 12.819], [-9.795, 2.82, 12.816], [-6.113, 0.694, 12.823], [-7.34, 2.82, 12.821], [-3.658, 0.694, 12.826], [-4.885, 2.82, 12.824], [-1.202, 0.694, 12.826], [-2.43, 2.82, 12.826], [-22.071, -1.433, 12.824], [0.025, 2.82, 12.824], [-22.035, 0.004, 16.554], [-19.579, 0.004, 16.516], [-20.807, 2.13, 16.54], [-17.124, 0.003, 16.487], [-18.353, 2.13, 16.499], [-14.67, 0.003, 16.475], [-15.896, 2.129, 16.48], [-12.213, 0.003, 16.481], [-13.442, 2.128, 16.476], [-9.759, 0.002, 16.5], [-10.987, 2.129, 16.489], [-7.305, 0.003, 16.534], [-8.531, 2.129, 16.515], [-4.85, 0.003, 16.58], [-6.077, 2.128, 16.556], [-2.394, 0.003, 16.594], [-3.622, 2.129, 16.591], [-23.262, -2.122, 16.574], [-1.166, 2.129, 16.588], [-22.035, 1.422, 16.556], [-19.58, 1.421, 16.517], [-20.806, -0.705, 16.536], [-17.124, 1.42, 16.487], [-18.352, -0.705, 16.499], [-14.669, 1.421, 16.476], [-15.897, -0.706, 16.478], [-12.214, 1.42, 16.482], [-13.441, -0.706, 16.475], [-9.759, 1.419, 16.499], [-10.987, -0.706, 16.489], [-7.304, 1.42, 16.533], [-8.532, -0.707, 16.514], [-4.85, 1.42, 16.578], [-6.077, 3.546, 16.555], [-2.394, 1.421, 16.593], [-3.622, 3.547, 16.591], [-23.262, -0.705, 16.574], [-1.166, 3.547, 16.587], [-17.894, 1.41, 21.228], [-37.333, 1.773, 21.233], [-25.674, 0.706, 21.188], [-21.788, 3.175, 21.192], [-33.445, 0.005, 21.219], [-29.551, 2.486, 21.203], [-16.556, 3.593, 22.709], [-35.987, -0.296, 22.706], [-24.334, 2.886, 22.673], [-20.454, 1.106, 22.682], [-32.095, 2.188, 22.691], [-28.212, 0.415, 22.684], [-19.049, 3.231, 25.082], [-15.162, 1.46, 25.082], [-26.823, 2.523, 25.082], [-22.936, 0.751, 25.082], [-34.598, 1.814, 25.082], [-30.711, 0.042, 25.082], [-17.753, 1.223, 26.593], [-37.189, 1.578, 26.593], [-25.528, 0.514, 26.593], [-21.64, 2.995, 26.593], [-33.302, -0.194, 26.593], [-29.415, 2.286, 26.593], [-16.457, 3.468, 28.864], [-35.894, -0.43, 28.864], [-24.232, 2.759, 28.864], [-20.345, 0.987, 28.864], [-32.006, 2.05, 28.864], [-28.119, 0.278, 28.864], [-19.049, 3.231, 30.374], [-15.162, 1.46, 30.374], [-26.823, 2.523, 30.374], [-22.936, 0.751, 30.374], [-34.598, 1.814, 30.374], [-30.711, 0.042, 30.374]]}, "structure_relaxed_by_DFT": {"cell_angstrom": [[0.0, 4.252, 0.0], [-23.323, -2.126, 0.0], [0.0, 0.0, 35.874]], "elements": ["C", "C", "C", "C", "C", "C", "C", "C", "C", "C", "C", "C", "C", "C", "C", "C", "C", "C", "C", "C", "C", "C", "C", "C", "C", "C", "C", "C", "C", "C", "C", "C", "C", "C", "C", "C", "C", "C", "C", "C", "C", "C", "C", "C", "C", "C", "C", "C", "C", "C", "C", "C", "C", "C", "C", "C", "C", "C", "C", "C", "C", "C", "C", "C", "C", "C", "C", "C", "C", "C", "C", "C", "C", "C", "C", "C", "C", "C", "C", "C", "C", "C", "C", "C", "C", "C", "C", "C", "C", "C", "C", "C", "C", "C", "C", "C", "C", "C", "C", "C", "C", "C", "C", "C", "C", "C", "C", "C", "C", "C", "C", "C", "C", "C", "C", "C", "C", "C", "C", "C", "C", "C", "C", "C", "C", "C", "C", "C", "C", "C", "C", "C", "C", "C", "C", "C", "C", "C", "C", "C", "C", "C", "C", "C", "C", "C", "C", "C", "C", "C", "C", "C", "Sb", "Sb", "Sb", "Sb", "Sb", "Sb", "Sb", "Sb", "Sb", "Sb", "Sb", "Sb", "Sb", "Sb", "Sb", "Sb", "Sb", "Sb", "Sb", "Sb", "Sb", "Sb", "Sb", "Sb", "Sb", "Sb", "Sb", "Sb", "Sb", "Sb", "Sb", "Sb", "Sb", "Sb", "Sb", "Sb"], "positions_angstrom": [[-22.133, -0.017, 5.5], [-19.678, -0.017, 5.5], [-20.905, 2.109, 5.5], [-17.222, -0.017, 5.5], [-18.45, 2.109, 5.5], [-14.767, -0.017, 5.5], [-15.995, 2.109, 5.5], [-12.312, -0.017, 5.5], [-13.54, 2.109, 5.5], [-9.857, -0.017, 5.5], [-11.085, 2.109, 5.5], [-7.402, -0.017, 5.5], [-8.63, 2.109, 5.5], [-4.947, -0.017, 5.5], [-6.174, 2.109, 5.5], [-2.492, -0.017, 5.5], [-3.719, 2.109, 5.5], [-0.037, 4.235, 5.5], [-1.264, 2.109, 5.5], [-20.905, 0.692, 5.5], [-18.45, 0.692, 5.5], [-19.678, -1.434, 5.5], [-15.995, 0.692, 5.5], [-17.222, -1.434, 5.5], [-13.54, 0.692, 5.5], [-14.767, 2.818, 5.5], [-11.085, 0.692, 5.5], [-12.312, 2.818, 5.5], [-8.63, 0.692, 5.5], [-9.857, 2.818, 5.5], [-6.174, 0.692, 5.5], [-7.402, 2.818, 5.5], [-3.719, 0.692, 5.5], [-4.947, 2.818, 5.5], [-1.264, 0.692, 5.5], [-2.492, 2.818, 5.5], [-22.133, -1.434, 5.5], [-0.037, 2.818, 5.5], [-22.096, 0.0, 9.065], [-19.641, 0.0, 9.065], [-20.868, 2.126, 9.065], [-17.186, 0.0, 9.065], [-18.413, 2.126, 9.065], [-14.731, 0.0, 9.065], [-15.958, 2.126, 9.065], [-12.276, 0.0, 9.065], [-13.503, 2.126, 9.065], [-9.82, 0.0, 9.065], [-11.048, 2.126, 9.065], [-7.365, 0.0, 9.065], [-8.593, 2.126, 9.065], [-4.91, 0.0, 9.065], [-6.138, 2.126, 9.065], [-2.455, 0.0, 9.065], [-3.683, 2.126, 9.065], [0.0, 0.0, 9.065], [-1.228, 2.126, 9.065], [-22.096, 1.418, 9.065], [-19.641, 1.418, 9.065], [-20.868, -0.709, 9.065], [-17.186, 1.418, 9.065], [-18.413, -0.709, 9.065], [-14.731, 1.418, 9.065], [-15.958, -0.709, 9.065], [-12.276, 1.418, 9.065], [-13.503, -0.709, 9.065], [-9.82, 1.418, 9.065], [-11.048, -0.709, 9.065], [-7.365, 1.418, 9.065], [-8.593, -0.709, 9.065], [-4.91, 1.418, 9.065], [-6.138, 3.544, 9.065], [-2.455, 1.418, 9.065], [-3.683, 3.544, 9.065], [0.0, 1.418, 9.065], [-1.228, 3.544, 9.065], [-22.083, -0.05, 12.439], [-19.628, -0.05, 12.452], [-20.855, 2.076, 12.446], [-17.173, -0.05, 12.464], [-18.4, 2.076, 12.458], [-14.718, -0.05, 12.47], [-15.945, 2.076, 12.467], [-12.262, -0.05, 12.47], [-13.49, 2.076, 12.471], [-9.807, -0.05, 12.464], [-11.035, 2.076, 12.468], [-7.352, -0.05, 12.451], [-8.58, 2.076, 12.458], [-4.897, -0.05, 12.437], [-6.124, 2.076, 12.444], [-2.442, -0.05, 12.429], [-3.669, 2.076, 12.432], [0.013, -0.05, 12.434], [-1.214, 2.076, 12.43], [-20.855, 0.659, 12.446], [-18.4, 0.659, 12.458], [-19.628, -1.467, 12.452], [-15.945, 0.659, 12.467], [-17.173, -1.467, 12.464], [-13.49, 0.659, 12.471], [-14.718, 2.786, 12.47], [-11.035, 0.659, 12.468], [-12.262, 2.786, 12.47], [-8.58, 0.659, 12.458], [-9.807, 2.786, 12.464], [-6.125, 0.66, 12.444], [-7.352, 2.786, 12.451], [-3.67, 0.66, 12.432], [-4.897, 2.786, 12.437], [-1.214, 0.66, 12.43], [-2.442, 2.786, 12.429], [-22.083, -1.467, 12.439], [0.013, 2.786, 12.434], [-22.1, -0.031, 15.825], [-19.645, -0.031, 15.86], [-20.873, 2.095, 15.846], [-17.19, -0.031, 15.875], [-18.417, 2.095, 15.865], [-14.734, -0.032, 15.88], [-15.962, 2.095, 15.881], [-12.279, -0.032, 15.885], [-13.506, 2.095, 15.885], [-9.823, -0.032, 15.878], [-11.051, 2.094, 15.881], [-7.368, -0.033, 15.855], [-8.596, 2.093, 15.868], [-4.914, -0.033, 15.82], [-6.141, 2.093, 15.84], [-2.459, -0.033, 15.794], [-3.686, 2.093, 15.804], [-23.328, -2.158, 15.812], [-1.232, 2.094, 15.796], [-22.1, 1.385, 15.829], [-19.645, 1.386, 15.859], [-20.872, -0.741, 15.844], [-17.19, 1.385, 15.873], [-18.417, -0.741, 15.869], [-14.734, 1.385, 15.884], [-15.962, -0.741, 15.88], [-12.278, 1.385, 15.886], [-13.506, -0.741, 15.882], [-9.823, 1.384, 15.875], [-11.051, -0.742, 15.883], [-7.368, 1.384, 15.855], [-8.596, -0.742, 15.87], [-4.914, 1.384, 15.823], [-6.141, 3.51, 15.838], [-2.459, 1.384, 15.794], [-3.686, 3.51, 15.804], [-23.328, -0.741, 15.808], [-1.231, 3.51, 15.797], [-17.924, 1.425, 19.559], [-37.357, 1.786, 19.558], [-25.695, 0.724, 19.609], [-21.813, 3.192, 19.571], [-33.467, 0.018, 19.557], [-29.575, 2.496, 19.571], [-16.588, 3.606, 21.053], [-36.021, -0.285, 21.053], [-24.353, 2.902, 21.092], [-20.474, 1.12, 21.06], [-32.135, 2.198, 21.054], [-28.256, 0.421, 21.08], [-19.038, 3.247, 23.435], [-15.15, 1.475, 23.435], [-26.812, 2.538, 23.435], [-22.925, 0.766, 23.435], [-34.586, 1.829, 23.435], [-30.699, 0.057, 23.435], [-17.742, 1.239, 24.945], [-37.178, 1.593, 24.945], [-25.516, 0.53, 24.945], [-21.629, 3.01, 24.945], [-33.291, -0.179, 24.945], [-29.404, 2.302, 24.945], [-16.446, 3.483, 27.216], [-35.882, -0.415, 27.216], [-24.221, 2.774, 27.216], [-20.333, 1.002, 27.216], [-31.995, 2.066, 27.216], [-28.108, 0.294, 27.216], [-19.038, 3.247, 28.726], [-15.15, 1.475, 28.726], [-26.812, 2.538, 28.726], [-22.925, 0.766, 28.726], [-34.586, 1.829, 28.726], [-30.699, 0.057, 28.726]]}, "notes_on_the_results": {"warnings": ["The film lies on a thinner slab than the surface energy is for, and wasn't tried on a thicker one.", "PET-MAD has no long-range dispersion, and widens the gaps between this crystal's layers. The lowest is held 6% too wide. DFT may have stopped before the upper ones closed, so a rise of the whole top layer isn't the film's doing, and the work to part may be a little low.", "The film lies far from the ceramic, and its relaxation tested each atom's force but not the net pull on the film. So it may lie a little high, which would make the work to part a little low."]}, "run_times": ["search of a film's placings with PET-MAD (188 atoms): 188 s on 16 vCPUs (Intel Xeon).", "r²SCAN+rVV10 relaxation of a slab, 5 runs (36 to 188 atoms): 35 to 1,219 s each on 16 vCPUs (AMD EPYC, Intel Xeon)."]}